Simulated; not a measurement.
{"formula": "Ti3RuTe6", "space_group": "R-3", "property": "band gap", "method": {"name": "HSE06, without phonons or spin–orbit coupling", "program": "dft", "known_error": "In our tests HSE06 left no gap in two magnets that are measured to have one of about 1 eV or more."}, "notes": ["The calculation keeps the crystal's symmetry, so it could miss a gap that needs orbitals or charges to order, or atoms to pair.", "Spin–orbit coupling, which is left out, can open a gap in a partly filled 4d or 5d shell.", "An atomic sphere holds only a third to three quarters of a 4d or 5d ion's spin.", "The remaining notes are on the crystal's structure and ground state.", "r²SCAN can give a metal moments that are too large, or that the real one lacks, and can choose the wrong order."], "caution": "Some of these results are doubtful; see the notes after them.", "structure": {"cell": {"a": 6.7, "c": 18.87}, "sites": [["Ti", "3a", 0, 0, 0], ["Ti", "6c", 0, 0, 0.3349], ["Ru", "3b", 0, 0, 0.5], ["Te", "18f", 0.0002, 0.3372, 0.4216]], "relaxed_in": "r²SCAN", "starting_structure": "a calculated one from the Open Quantum Materials Database"}, "values": {"band_gap_eV": 0.0, "sizes_of_the_largest_moments_within_atomic_spheres_μB": {"Ti": 0.86, "Ru": 0.12}}, "ground_state": {"method": "r²SCAN", "program": "dft", "energy_above_hull_meV_per_atom": 65, "band_gap_eV": 0.0, "band_gap_with_spin_orbit_eV": 0.0, "magnetic_order": "ferromagnetic"}, "notes_on_the_results": {"notes": ["Neither spin has a gap at the Fermi level in HSE06.", "HSE06's state is the lower of two that were found with the d or f orbitals filled differently, by 13 meV per atom."]}, "run_times": {"this_property": ["HSE06 single point with band energies, 2 runs (10 atoms, 4×4×4 k-mesh, bands at 8 k-points, spin-polarised): 84 s to 4.8 min each on 16 vCPUs (AMD EPYC).", "PBEsol+U single point, 4 runs (10 atoms, 16 k-points, spin-polarised): 9 to 59 s each on 4 vCPUs (AMD EPYC), summing to 96 s.", "PBEsol+U search for the lowest filling of the orbitals (10 atoms, 16 k-points, spin-polarised, light settings): 4.1 min on 4 vCPUs (AMD EPYC).", "PBEsol+U single point, 4 runs (10 atoms, 16 k-points, spin-polarised): 93 s to 4.2 min each on 4 vCPUs (AMD EPYC), summing to 12 min.", "PBEsol+U single point, with its SCF unconverged (10 atoms, 16 k-points, spin-polarised): 93 s on 4 vCPUs (AMD EPYC).", "Together these used 2.9 vCPU-hours."]}}